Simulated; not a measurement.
{"formula": "Ag2PbGeS4", "space_group": "Ama2", "property": "effective masses", "method": {"name": "r²SCAN without spin–orbit coupling or phonons, as the bare bands' conductivity masses, averaged over each edge's carriers at 300 K", "program": "The DFT code and BoltzTraP2 26.3.1", "known_error": "Without spin–orbit coupling, masses in compounds of Tl, Pb, Bi, Po or At can be far off, and in our tests on two lead chalcogenides were about four times the measured ones or more."}, "notes": ["A carrier's mass is the harmonic mean over directions.", "The distance to the next band is the least at one k-point, among the states within 0.1 eV of the edge.", "Spin–orbit coupling on its heavy atoms can change the masses markedly.", "Spin–orbit coupling splits a degenerate valence top, and can make the holes' density-of-states mass lighter.", "Coordinates of k are in the reciprocal axes of the conventional cell.", "The remaining notes are on the crystal's structure and ground state.", "r²SCAN puts Cu's and Ag's filled d levels too high, so such a compound's gap is typically 0.6 to 1.1 eV too narrow, and can close.", "With spin–orbit coupling a gap in r²SCAN is usually too narrow, so it needn't be nearer the real one than the gap without."], "values": {"electron_mass_mₑ": 0.56, "electron_masses_by_direction_mₑ": {"along a": 0.27, "along b": 0.84, "along c": 2.0}, "electron_density_of_states_mass_mₑ": 2.1, "effective_density_of_conduction_states_at_300_K_per_cm3": 7.8e+19, "conduction_bottom_at": "near k = (0, 0.2, 0.34)", "distance_to_the_next_conduction_band_eV": 0.0, "hole_mass_mₑ": 0.98, "hole_masses_by_direction_mₑ": {"along c": 0.64, "along b": 0.88, "along a": 2.8}, "hole_density_of_states_mass_mₑ": 1.7, "effective_density_of_valence_states_at_300_K_per_cm3": 5.5e+19, "valence_top_at": "zone-boundary point k = (0.5, 1, 0)", "distance_to_the_next_valence_band_eV": 0.0}, "structure": {"cell": {"a": 10.184, "b": 10.399, "c": 6.887}, "sites": [["Ag", "8c", 0.099, 0.117, 0], ["Pb", "4a", 0, 0, 0.484], ["Ge", "4b", 0.25, 0.2986, 0.4461], ["S", "4b", 0.25, 0.1172, 0.6148], ["S", "4b", 0.25, 0.4599, 0.6574], ["S", "8c", 0.0692, 0.3025, 0.2628]], "relaxed_in": "r²SCAN", "starting_structure": "a calculated one from the Materials Project"}, "ground_state": {"method": "r²SCAN", "program": "dft", "energy_above_hull_meV_per_atom": 0, "magnetic_order": "none"}, "notes_on_the_results": {"notes": ["Two bands meet at the valence top."]}, "run_times": {"this_property": ["r²SCAN single point with band energies, 2 runs (16 atoms, 32 k-points): 11 s (bands at 1 k-point) and 28 s (bands at 32 k-points) on 4 vCPUs (AMD EPYC).", "r²SCAN single point with band energies, 5 runs (16 atoms, 32 k-points): from 35 s (bands at 199 k-points) to 66 s (bands at 320 k-points) on 16 vCPUs (AMD EPYC), summing to 3.7 min.", "BoltzTraP2, band interpolation and Boltzmann transport (16 atoms, 5 bands, 702 irreducible k-points): 19 s on 4 vCPUs (AMD EPYC).", "Together these used 64 vCPU-minutes."]}}